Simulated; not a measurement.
{"material": "Nb₄N₅ on O-terminated diamond(001)", "family": "contacts to diamond", "design": {"semiconductor": "diamond", "face": "(001)", "contact": "Nb4N5", "termination": "O"}, "name": "Nb₄N₅ on O-terminated diamond(001)", "semiconductor": "diamond", "semiconductor_face": "(001)", "contact": "Nb4N5", "contact_structure": "relaxed from COD 1539323", "contact_space_group": "I4/m", "spin": "none, so any magnetic order is left out", "terminating_element": "O", "segregated_element": null, "method": "Periodic cells of alternating semiconductor and contact, each with two interfaces and its own orientation of the contact, which takes the strain. The learned potential PET-MAD chose each cell's endings and arrangement. Our DFT code then relaxed all but the semiconductor's middle in r²SCAN (PAW, 480 eV). A barrier joins r²SCAN's Fermi level to the bulk's HSE06 band edges through the electrostatic potential in that middle, with spin–orbit coupling in the valence edge. It and the interface energy are means of the cell's two interfaces. The interface energy is against the bulk semiconductor and the strained contact, whose strain energy is the learned potential's, at the chemical potentials given, which are in the middle of any range that is left free, and against the pure element for any added atoms. That with no reservoir has each cell at the potentials that favour it least, of those that the two crystals allow. A relaxation has settled once its forces are under 0.12 eV/Å and the next step promises under 0.03 eV, or once they are under 0.35 eV/Å and two steps have gained under 0.03 eV.", "check_against_measurements": {"summary": "This method failed its comparison with measurements on such contacts. Against published hole barriers of 38 contacts on bare or terminated diamond, it was 0.62 eV off (root mean square), and 0.31 eV too high on average. The difference between two contacts or terminations was 0.66 eV off, which ties with the 0.67 eV of predicting none. Compounds and interface energies are unchecked. That comparison came before terminated faces were made to keep their order, and a rerun of most of those cases was no better. The calculated gap is 5.30 eV, against a measured 5.47 (as quoted by Baumann and Nemanich, Journal of Applied Physics 83, 2072, 1998). So these values are this method's, and aren't known to be a real contact's.", "properties": {}}, "notes": ["with one cell, the barrier is that of the arrangement found, and another search could give a different one", "the interface energy includes the added atoms' binding, against their own gas or crystal, so it can be negative", "every interface is clean and at 0 K; the search lets the outer 3 to 4 Å of each crystal mix, which for a reactive metal can take up most or all of the contact, as that may be only 11 Å thick", "the search is short and can miss the lowest arrangement, and the barriers have no image lowering or band bending", "the k-mesh is shifted to leave out the zone's centre, so states at a band's very edge aren't sampled; a negative barrier means that the Fermi level lies in the band, and its size is rough", "VASP supplied the band edges' small steps from the k-mesh to the true extrema, and the spin–orbit shift", "each face has one terminating atom for each of its outer atoms, and the search favoured arrangements that keep that layer on it under the contact"], "electron_barrier_eV": 4.16, "hole_barrier_eV": 1.14, "hse06_band_gap_eV": 5.3, "interface_energy_J_per_m2": -3.43, "interface_energy_with_no_reservoir_J_per_m2": -2.85, "values_are": "means over the cells", "cells_without_a_result": 0, "barrier_standard_error_eV": 0.52, "barrier_standard_error_is": "from the 0.52 eV by which such a contact's cells usually scatter", "chemical_potentials_against_the_elements_eV": {"C": 0.0, "Nb": -1.39, "N": -1.11}, "cells": [{"contact_face": "(211)", "contact_strains_percent": [-0.9, -5.3], "area_angstrom2": 38.0, "formula": "C138N25Nb22O12", "electron_barrier_eV": 4.16, "hole_barrier_eV": 1.14, "interface_energy_J_per_m2": -3.43, "k_mesh": [6, 4, 1], "largest_force_eV_per_angstrom": 0.299, "relaxation_settled": true, "thickest_mixed_layer_angstrom": 0.0, "contact_atoms": 47, "contact_atoms_over_3.6_angstrom_from_the_semiconductors": 41, "structure_from_the_learned_potential": {"lattice_angstrom": [[-5.035, 0.0, 0.0], [-2.518, -7.553, 0.0], [3.226, 3.485, 37.282]], "species": ["Nb", "Nb", "Nb", "Nb", "N", "N", "N", "N", "N", "Nb", "Nb", "Nb", "O", "O", "O", "O", "O", "O", "C", "C", "C", "C", "C", "C", "C", "C", "C", "C", "C", "C", "C", "C", "C", "C", "C", "C", "C", "C", "C", "C", "C", "C", "C", "C", "C", "C", "C", "C", "C", "C", "C", "C", "C", "C", "C", "C", "C", "C", "C", "C", "C", "C", "C", "C", "C", "C", "C", "C", "C", "C", "C", "C", "C", "C", "C", "C", "C", "C", "C", "C", "C", "C", "C", "C", "C", "C", "C", "C", "C", "C", "C", "C", "C", "C", "C", "C", "C", "C", "C", "C", "C", "C", "C", "C", "C", "C", "C", "C", "C", "C", "C", "C", "C", "C", "C", "C", "C", "C", "C", "C", "C", "C", "C", "C", "C", "C", "C", "C", "C", "C", "C", "C", "C", "C", "C", "C", "C", "C", "C", "C", "C", "C", "C", "C", "C", "C", "C", "C", "C", "C", "C", "C", "C", "C", "C", "C", "O", "O", "O", "O", "O", "O", "Nb", "Nb", "Nb", "N", "N", "N", "N", "N", "Nb", "Nb", "Nb", "Nb", "N", "N", "N", "N", "N", "Nb", "Nb", "Nb", "Nb", "N", "N", "N", "N", "N", "Nb", "Nb", "Nb", "Nb", "N", "N", "N", "N", "N"], "cartesian_positions_angstrom": [[-2.287, -6.671, -14.836], [-2.236, -3.512, -14.837], [-4.627, -5.117, -14.758], [-4.596, -2.053, -14.733], [-2.947, -5.074, -13.564], [-5.623, -6.502, -13.562], [-5.526, -3.601, -13.577], [-2.93, -1.974, -13.45], [-0.362, -0.585, -13.42], [-1.287, -2.166, -12.317], [-3.702, -0.363, -12.323], [-6.399, -5.02, -12.211], [-2.485, -3.609, -11.116], [-2.454, -6.438, -11.114], [-5.082, -6.234, -11.107], [-5.105, -3.827, -11.088], [-4.928, -1.37, -10.952], [-2.412, -1.13, -10.922], [-5.049, -4.173, -9.767], [-2.499, -6.731, -9.764], [-5.043, -5.898, -9.778], [-2.504, -3.333, -9.76], [-5.016, -0.879, -9.686], [-2.503, -1.643, -9.663], [-3.773, -6.304, -8.954], [-3.773, -3.768, -8.948], [-6.286, -6.301, -8.921], [-1.255, -3.775, -8.912], [-3.764, -1.251, -8.854], [-1.242, -1.273, -8.858], [-3.714, -5.037, -8.038], [-6.356, -5.039, -8.014], [-3.829, -2.526, -7.994], [-3.818, -7.55, -8.001], [-6.235, -7.543, -7.984], [-1.2, -2.531, -7.979], [-5.028, -5.036, -7.15], [-7.547, -7.543, -7.117], [-2.518, -2.525, -7.121], [-2.52, -5.032, -7.102], [-5.03, -2.53, -7.084], [-5.026, -7.541, -7.091], [-5.03, -6.28, -6.223], [-5.029, -1.256, -6.221], [-2.517, -6.292, -6.222], [-2.512, -3.774, -6.222], [-2.514, -1.26, -6.224], [-5.029, -3.791, -6.221], [-6.291, -6.287, -5.337], [-6.289, -3.779, -5.333], [-3.77, -1.257, -5.335], [-3.773, -6.29, -5.332], [-3.769, -3.781, -5.335], [-1.255, -1.256, -5.339], [-1.257, -2.512, -4.452], [-6.297, -5.034, -4.448], [-3.779, -2.517, -4.45], [-3.779, -7.554, -4.449], [-3.774, -5.034, -4.447], [-6.293, -7.55, -4.451], [-5.036, -5.036, -3.561], [-5.036, -2.518, -3.561], [-2.518, -5.036, -3.561], [-2.518, -2.518, -3.561], [-2.518, 0.0, -3.561], [0.0, 0.0, -3.561], [-5.036, -3.777, -2.67], [-5.036, -1.259, -2.67], [-2.518, -3.777, -2.67], [-2.518, -1.259, -2.67], [-5.036, -6.294, -2.67], [-2.518, -6.294, -2.67], [-3.777, -6.294, -1.78], [-3.777, -3.777, -1.78], [-6.294, -6.294, -1.78], [-6.294, -3.777, -1.78], [-1.259, -1.259, -1.78], [-3.777, -1.259, -1.78], [-3.777, -5.036, -0.89], [-3.777, -2.518, -0.89], [-6.294, -5.036, -0.89], [-1.259, -2.518, -0.89], [-1.259, 0.0, -0.89], [-3.777, 0.0, -0.89], [-2.518, -7.553, 0.0], [-2.518, -5.036, 0.0], [-5.036, -7.553, 0.0], [-5.036, -5.036, 0.0], [-5.036, -2.518, 0.0], [-2.518, -2.518, 0.0], [-2.518, -6.294, 0.89], [-2.518, -3.777, 0.89], [-5.036, -6.294, 0.89], [-5.036, -3.777, 0.89], [-5.036, -1.259, 0.89], [-2.518, -1.259, 0.89], [-3.777, -1.259, 1.78], [-6.294, -6.294, 1.78], [-1.259, -1.259, 1.78], [-3.777, -6.294, 1.78], [-3.777, -3.777, 1.78], [-1.259, -3.777, 1.78], [-6.294, -7.553, 2.67], [-6.294, -5.036, 2.67], [-3.777, -7.553, 2.67], [-3.777, -5.036, 2.67], [-3.777, -2.518, 2.67], [-1.259, -2.518, 2.67], [-2.518, -2.518, 3.561], [-5.036, -7.553, 3.561], [-5.036, -2.518, 3.561], [-2.518, -7.553, 3.561], [-2.518, -5.036, 3.561], [-5.036, -5.036, 3.561], [-5.031, -1.256, 4.451], [-2.52, -6.292, 4.448], [-5.034, -6.298, 4.448], [-5.033, -3.78, 4.447], [-2.513, -1.26, 4.451], [-2.517, -3.774, 4.453], [-6.294, -6.295, 5.333], [-3.777, -6.29, 5.338], [-6.288, -3.782, 5.34], [-3.775, -1.26, 5.339], [-1.252, -1.256, 5.342], [-3.781, -3.778, 5.341], [-1.247, -2.519, 6.225], [-3.779, -5.037, 6.232], [-6.288, -5.045, 6.229], [-3.771, -7.546, 6.226], [-3.789, -2.516, 6.228], [-6.298, -7.551, 6.224], [-2.519, -2.513, 7.066], [-5.035, -7.531, 7.096], [-2.514, -5.052, 7.1], [0.001, -0.02, 7.132], [-5.036, -5.021, 7.137], [-5.036, -2.524, 7.165], [-2.511, -3.786, 7.927], [-2.525, -1.236, 7.928], [-5.027, -6.237, 8.024], [-2.51, -6.361, 8.016], [-5.037, -3.777, 8.08], [-5.036, -1.264, 8.075], [-3.695, -3.79, 8.885], [-1.338, -3.776, 8.908], [-3.702, -1.248, 8.896], [-1.345, -1.249, 8.898], [-3.767, -6.293, 8.936], [-6.286, -6.298, 8.932], [-3.36, -2.522, 9.648], [-1.724, -2.504, 9.688], [-3.346, -5.035, 9.757], [-6.692, -5.035, 9.748], [-4.168, -7.548, 9.77], [-3.357, -0.003, 9.778], [-3.868, -2.577, 10.918], [-1.39, -2.515, 11.007], [-1.193, -0.03, 11.068], [-6.324, -5.021, 11.065], [-3.813, -0.081, 11.081], [-3.664, -5.007, 11.091], [-5.078, -1.515, 12.202], [-2.395, -6.313, 12.22], [-2.691, -3.363, 12.401], [-5.99, -3.137, 13.416], [-3.423, -1.798, 13.445], [-5.892, -6.24, 13.564], [-3.21, -4.836, 13.578], [-0.8, -0.175, 13.59], [-1.725, -1.711, 14.748], [-4.221, -6.219, 14.783], [-4.097, -0.251, 14.848], [-6.544, -4.65, 14.843], [-2.414, -6.229, 16.028], [-5.044, -1.699, 16.066], [-4.913, -4.706, 16.056], [-2.432, -0.108, 16.145], [-2.455, -3.171, 16.097], [-3.272, -4.735, 17.293], [-5.692, -3.262, 17.333], [-3.333, -1.59, 17.345], [-0.705, -0.107, 17.43], [-1.552, -1.689, 18.592], [-1.582, -4.672, 18.638], [-4.066, -0.141, 18.647], [-4.03, -3.16, 18.65], [-4.062, -6.145, 18.698], [-2.39, -0.178, 19.86], [-2.279, -6.239, 19.94], [-4.958, -4.57, 19.958], [-2.341, -3.106, 19.996], [-3.155, -4.666, 21.192], [-0.67, -0.161, 21.152], [-5.734, -3.126, 21.236], [-5.611, -6.132, 21.221], [-3.198, -1.601, 21.253]]}, "structure_relaxed_in_r2scan": {"lattice_angstrom": [[-5.035, 0.0, 0.0], [-2.518, -7.553, 0.0], [3.229, 3.63, 37.332]], "species": ["Nb", "Nb", "Nb", "Nb", "N", "N", "N", "N", "N", "Nb", "Nb", "Nb", "O", "O", "O", "O", "O", "O", "C", "C", "C", "C", "C", "C", "C", "C", "C", "C", "C", "C", "C", "C", "C", "C", "C", "C", "C", "C", "C", "C", "C", "C", "C", "C", "C", "C", "C", "C", "C", "C", "C", "C", "C", "C", "C", "C", "C", "C", "C", "C", "C", "C", "C", "C", "C", "C", "C", "C", "C", "C", "C", "C", "C", "C", "C", "C", "C", "C", "C", "C", "C", "C", "C", "C", "C", "C", "C", "C", "C", "C", "C", "C", "C", "C", "C", "C", "C", "C", "C", "C", "C", "C", "C", "C", "C", "C", "C", "C", "C", "C", "C", "C", "C", "C", "C", "C", "C", "C", "C", "C", "C", "C", "C", "C", "C", "C", "C", "C", "C", "C", "C", "C", "C", "C", "C", "C", "C", "C", "C", "C", "C", "C", "C", "C", "C", "C", "C", "C", "C", "C", "C", "C", "C", "C", "C", "C", "O", "O", "O", "O", "O", "O", "Nb", "Nb", "Nb", "N", "N", "N", "N", "N", "Nb", "Nb", "Nb", "Nb", "N", "N", "N", "N", "N", "Nb", "Nb", "Nb", "Nb", "N", "N", "N", "N", "N", "Nb", "Nb", "Nb", "Nb", "N", "N", "N", "N", "N"], "cartesian_positions_angstrom": [[-2.277, -6.702, -14.916], [-2.274, -3.523, -14.823], [-4.633, -5.197, -14.813], [-4.581, -2.113, -14.717], [-2.932, -5.11, -13.589], [-5.625, -6.561, -13.592], [-5.488, -3.649, -13.626], [-2.888, -2.007, -13.474], [-0.335, -0.644, -13.426], [-1.244, -2.242, -12.302], [-3.636, -0.419, -12.385], [-6.417, -5.031, -12.232], [-2.522, -3.641, -11.116], [-2.474, -6.428, -11.131], [-5.099, -6.212, -11.131], [-5.144, -3.81, -11.1], [-4.936, -1.35, -10.984], [-2.423, -1.151, -10.94], [-5.058, -4.17, -9.768], [-2.504, -6.727, -9.783], [-5.047, -5.89, -9.788], [-2.52, -3.345, -9.758], [-5.014, -0.884, -9.702], [-2.503, -1.649, -9.674], [-3.776, -6.3, -8.968], [-3.782, -3.768, -8.952], [-6.293, -6.3, -8.934], [-1.265, -3.778, -8.921], [-3.765, -1.255, -8.875], [-1.244, -1.272, -8.877], [-3.725, -5.037, -8.041], [-6.36, -5.041, -8.024], [-3.829, -2.526, -8.002], [-3.823, -7.549, -8.014], [-6.233, -7.546, -8.002], [-1.202, -2.531, -7.995], [-5.038, -5.044, -7.154], [-7.548, -7.544, -7.136], [-2.517, -2.524, -7.125], [-2.523, -5.039, -7.113], [-5.034, -2.525, -7.096], [-5.028, -7.548, -7.101], [-5.031, -6.291, -6.232], [-5.032, -1.254, -6.232], [-2.521, -6.298, -6.23], [-2.517, -3.778, -6.23], [-2.514, -1.262, -6.226], [-5.029, -3.789, -6.238], [-6.293, -6.29, -5.343], [-6.288, -3.784, -5.345], [-3.776, -1.256, -5.34], [-3.776, -6.293, -5.337], [-3.775, -3.78, -5.341], [-1.253, -1.261, -5.339], [-1.257, -2.522, -4.452], [-6.296, -5.036, -4.45], [-3.778, -2.518, -4.452], [-3.779, -7.555, -4.45], [-3.774, -5.035, -4.449], [-6.292, -7.551, -4.451], [-5.036, -5.036, -3.561], [-5.036, -2.518, -3.561], [-2.518, -5.036, -3.561], [-2.518, -2.518, -3.561], [-2.518, 0.0, -3.561], [0.0, 0.0, -3.561], [-5.036, -3.777, -2.67], [-5.036, -1.259, -2.67], [-2.518, -3.777, -2.67], [-2.518, -1.259, -2.67], [-5.036, -6.294, -2.67], [-2.518, -6.294, -2.67], [-3.777, -6.294, -1.78], [-3.777, -3.777, -1.78], [-6.294, -6.294, -1.78], [-6.294, -3.777, -1.78], [-1.259, -1.259, -1.78], [-3.777, -1.259, -1.78], [-3.777, -5.036, -0.89], [-3.777, -2.518, -0.89], [-6.294, -5.036, -0.89], [-1.259, -2.518, -0.89], [-1.259, 0.0, -0.89], [-3.777, 0.0, -0.89], [-2.518, -7.553, 0.0], [-2.518, -5.036, 0.0], [-5.036, -7.553, 0.0], [-5.036, -5.036, 0.0], [-5.036, -2.518, 0.0], [-2.518, -2.518, 0.0], [-2.518, -6.294, 0.89], [-2.518, -3.777, 0.89], [-5.036, -6.294, 0.89], [-5.036, -3.777, 0.89], [-5.036, -1.259, 0.89], [-2.518, -1.259, 0.89], [-3.777, -1.259, 1.78], [-6.294, -6.294, 1.78], [-1.259, -1.259, 1.78], [-3.777, -6.294, 1.78], [-3.777, -3.777, 1.78], [-1.259, -3.777, 1.78], [-6.294, -7.553, 2.67], [-6.294, -5.036, 2.67], [-3.777, -7.553, 2.67], [-3.777, -5.036, 2.67], [-3.777, -2.518, 2.67], [-1.259, -2.518, 2.67], [-2.518, -2.518, 3.561], [-5.036, -7.553, 3.561], [-5.036, -2.518, 3.561], [-2.518, -7.553, 3.561], [-2.518, -5.036, 3.561], [-5.036, -5.036, 3.561], [-5.034, -1.256, 4.45], [-2.519, -6.29, 4.45], [-5.035, -6.298, 4.452], [-5.034, -3.78, 4.45], [-2.52, -1.261, 4.455], [-2.519, -3.774, 4.452], [-6.296, -6.292, 5.34], [-3.776, -6.291, 5.342], [-6.29, -3.779, 5.339], [-3.782, -1.261, 5.346], [-1.253, -1.26, 5.342], [-3.781, -3.777, 5.344], [-1.25, -2.52, 6.231], [-3.779, -5.037, 6.237], [-6.291, -5.038, 6.232], [-3.777, -7.548, 6.229], [-3.786, -2.52, 6.238], [-6.298, -7.549, 6.23], [-2.516, -2.519, 7.08], [-5.037, -7.526, 7.106], [-2.513, -5.065, 7.108], [-0.003, -0.019, 7.133], [-5.04, -5.017, 7.141], [-5.039, -2.511, 7.172], [-2.515, -3.797, 7.93], [-2.52, -1.238, 7.933], [-5.038, -6.231, 8.032], [-2.515, -6.366, 8.028], [-5.036, -3.773, 8.082], [-5.036, -1.252, 8.086], [-3.703, -3.79, 8.89], [-1.332, -3.779, 8.913], [-3.701, -1.248, 8.906], [-1.339, -1.254, 8.904], [-3.777, -6.294, 8.934], [-6.292, -6.29, 8.952], [-3.36, -2.524, 9.65], [-1.733, -2.508, 9.695], [-3.355, -5.041, 9.762], [-6.717, -5.028, 9.762], [-4.164, -7.553, 9.758], [-3.344, -0.001, 9.791], [-3.862, -2.584, 10.922], [-1.405, -2.513, 11.028], [-1.125, -0.045, 11.033], [-6.35, -5.009, 11.091], [-3.746, -0.082, 11.118], [-3.688, -5.039, 11.107], [-5.084, -1.531, 12.224], [-2.4, -6.326, 12.245], [-2.732, -3.399, 12.41], [-6.014, -3.163, 13.407], [-3.462, -1.81, 13.468], [-5.918, -6.247, 13.576], [-3.24, -4.826, 13.614], [-0.858, -0.18, 13.608], [-1.764, -1.707, 14.691], [-4.229, -6.192, 14.81], [-4.074, -0.298, 14.813], [-6.579, -4.668, 14.919], [-2.393, -6.227, 16.033], [-5.057, -1.641, 16.096], [-4.92, -4.676, 16.089], [-2.422, -0.131, 16.168], [-2.451, -3.113, 16.134], [-3.283, -4.723, 17.303], [-5.694, -3.225, 17.336], [-3.322, -1.546, 17.407], [-0.702, -0.012, 17.433], [-1.52, -1.641, 18.585], [-1.594, -4.606, 18.645], [-4.069, -0.098, 18.662], [-4.03, -3.138, 18.679], [-4.106, -6.103, 18.739], [-2.4, -0.182, 19.895], [-2.298, -6.197, 19.903], [-4.969, -4.522, 19.989], [-2.345, -3.02, 20.024], [-3.174, -4.629, 21.189], [-0.687, -0.064, 21.157], [-5.744, -3.073, 21.24], [-5.604, -6.106, 21.228], [-3.237, -1.518, 21.292]]}}], "notes_on_the_results": {"notes": ["the search could add or remove atoms at the chemical potentials given, as if from a reservoir, and the interface energy includes what that gained; had the two crystals been their only source, with pure elements left over, the same cells would give −2.85 J/m², or less if those elements reacted in turn"]}, "run_times": ["structure search with the learned potential PET-MAD, 3 runs (194 to 223 atoms): 1,109 to 1,305 s each on 16 vCPUs (AMD EPYC, Intel Xeon).", "r²SCAN relaxation in our DFT code (197 atoms): 492 s on 16 vCPUs (Intel Xeon).", "r²SCAN single point in our DFT code (197 atoms): 570 s on 16 vCPUs (Intel Xeon)."]}